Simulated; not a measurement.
{"formula": "Sr2PtScO6", "space_group": "C2/m", "property": "magnetic moments under pressure", "method": {"name": "r²SCAN, from cells of slightly less and more volume with the shape and atoms relaxed, at 0 K", "program": "dft", "known_error": "In our tests of r²SCAN on three strongly magnetic metals, the net moment's fall with pressure was within 12% of the measured one in two of them, but three times too small in YFe₂, and in 29 crystals whose d ln m/d ln V was 1 or more, another meta-GGA found no magnetic order in half, and typically differed by a factor of two in the rest."}, "notes": ["The values leave out spin–orbit coupling.", "The remaining notes are on the crystal's structure and ground state.", "Without a U, r²SCAN can turn an insulating oxide or halide with moments into a metal.", "The magnetic orders were compared without spin–orbit coupling, which is strong on Pt, and can change which is lowest.", "r²SCAN can give a metal moments that are too large, or that the real one lacks, and can choose the wrong order."], "caution": "Some of these results are doubtful; see the notes after them.", "values": {"log_moment_slope_with_log_volume": 0.15, "hydrostatic_bulk_modulus_GPa": 164}, "structure": {"cell": {"a": 9.77, "b": 5.634, "c": 5.691, "beta": 125.46}, "sites": [["Sr", "4i", 0.2508, 0, 0.7542], ["Pt", "2a", 0, 0, 0], ["Sc", "2d", 0, 0.5, 0.5], ["O", "4i", 0.2439, 0, 0.2995], ["O", "8j", 0.0294, 0.2448, 0.7857]], "relaxed_in": "r²SCAN", "starting_structure": "a guess, made by putting other elements into another crystal's structure, and relaxing or resizing it with learned potentials"}, "ground_state": {"method": "r²SCAN", "program": "dft", "energy_above_hull_meV_per_atom": 0, "magnetic_order": "ferromagnetic"}, "notes_on_the_results": {"notes": ["With 2% less and more volume (steps of 0.02 in ln V), and the shape and atoms relaxed, in the same magnetic order, the pressure changes by +3.42 and −3.13 GPa, which is a bulk modulus of 164 GPa. Each 1% of volume changes a by 0.33%, b by 0.37% and c by 0.28%, and the angles too.", "The integral of the spin density's size, which is 0.11 μB per atom, changes by −0.29% when squeezed and by +0.29% when stretched, so d ln m/d ln V is 0.15. The net moment changes by −0.001 and 0.000 μB per formula unit.", "Its elastic constants didn't settle whether the structure is mechanically stable, and these results are for it with its symmetry kept.", "The remaining notes are on the crystal's structure and ground state.", "Learned potentials relaxed some other structures of this formula and put them higher, and DFT didn't calculate them, so one may still be lower.", "Spin–orbit coupling takes the ground state's largest spin moment from 0.33 to 0.06 μB."]}, "run_times": {"this_property": ["r²SCAN relaxation in a fixed cell, 7 runs (10 atoms, 700 k-points, spin-polarised): from 27 s (2 steps) to 46 s (4 steps) on 16 vCPUs (AMD EPYC), summing to 4.1 min."]}}